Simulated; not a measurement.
{"material": "amorphous SiO₂/largely crystalline HfO₂ with an oxide layer of 75% Ce and 25% Nb", "family": "dipole layers between amorphous silica and largely crystalline hafnia", "design": {"dopant": "Nb", "codopant": "Ce", "share": 75}, "added_cations_1e14_per_cm2": {"Ce": 5.44, "Nb": 1.81}, "method": "Learned potentials made this structure. NEP89 quenched the two films, and PET-MAD relaxed them, and then, with every mass set to 25 u, melted the middle of the stack at 5000 K, held it at 3200 K for 4.5 ps, cooled it to 1400 K in 9 ps and then to 100 K, and relaxed it. r²SCAN at 500 eV (PAW, Γ point, dipole correction) then relaxed it for up to 12 steps, towards 0.12 eV/Å. Atoms tagged 0 stayed where the potentials put them, and those tagged 2 moved as one body. The undoped stacks' and crystalline oxides' values were calculated beforehand in the DFT code, with the same PAW files. A threshold shift is the vacuum step of a blank, which is the same stack with a layer of HfO₂, less this stack's.", "check_against_measurements": "This method missed its check: for six elements, differences between mean shifts were 0.32 V off, where 0.25 was allowed and predicting no change gives 0.44. That supports a large change's direction, and not its size. The other quantities are unchecked. No measured shift was compared for Ce. No measured shift was compared for Nb.", "limits": "There is no silicon channel, gate metal or fixed charge, and the layer was put at the interface by hand. The potentials have no explicit long-range electrostatics. PET-MAD's energies favour large dipoles more than r²SCAN's do, so it probably exaggerates differences between layers. The slab's free faces can set its gap. The melt's height is fixed by an assumed volume for each oxide, which the added thickness mostly repeats.", "note": "This is one small glass. Its step scatters from glass to glass by 0.6 to 1.2 V, depending on the layer, so only the mean of many is a prediction. A state's shares are as the DFT code divides it among the atoms, and another division would give other shares.", "zero_of_the_shifts": "The blank only adds HfO₂ to HfO₂, which should shift nothing, yet its vacuum step lies 0.26 ± 0.05 V from that of the stack with no layer, for an unknown cause. So the zero of these shifts is unsure by about that much, and those from the blank were mostly more negative than the measured ones.", "threshold_shift_of_all_cells_V": {"mean": -0.548, "standard_error": 0.058, "cells": 121, "mean_from_the_stack_with_no_layer": -0.285}, "r2SCAN": {"vacuum_step_hafnia_less_silica_eV": -1.22, "slab_gap_eV": 1.288, "highest_filled_state_shares": {"O": 0.96, "Si": 0.0, "Hf": 0.04, "Nb": 0.0, "Ce": 0.0}, "lowest_empty_state_shares": {"O": 0.04, "Si": 0.0, "Hf": 0.0, "Nb": 0.0, "Ce": 0.96}, "threshold_shift_V": 0.244, "largest_force_left_eV_per_angstrom": 0.1, "dopants": {"Ce": {"effective_coordination_number": 4.55, "oxygen_bond_angstrom": 2.206, "share_of_its_oxygens_on_Si": 0.48, "share_of_its_oxygens_on_Hf": 0.63}, "Nb": {"effective_coordination_number": 4.9, "oxygen_bond_angstrom": 1.938, "share_of_its_oxygens_on_Si": 0.11, "share_of_its_oxygens_on_Hf": 0.89}}, "Si_O_Si_bridges": 40, "oxygens_on_one_Si": 16, "O_O_bonds": 0}, "structure_from_the_learned_potentials": {"cell_angstrom": [10.5, 10.5, 30.0], "elements": "O O O O O O Si O Si Si Si O O O O O Si Si Si O O O O O O Si Si Si O O O Si O O O O Si O O O O Si O O O O Si Si O O Si Si O O Si O O O O O Si Si Si Si O O O Si O O O Si O O Hf O O Hf O Hf O O O Hf O Hf O O O O Hf O Hf Hf Hf Hf O O O O O O Hf O O O Hf O Hf O O O O Hf O O Hf Hf O O O Hf O O Hf O Hf O O O Hf Hf O O O Hf Hf O O O O Hf O O Nb O O O O O O Ce O Ce Nb O Ce Ce O Ce O O O O O O O Ce O", "tags": "1011100110110100010100100110001000010111100100001000111100111110010101012111221222212211122121112112112221111211222212122112211221112212211122211111111111111111111111111", "positions_angstrom": [[7.854, 2.633, 9.962], [5.072, 6.774, 6.597], [5.155, 6.578, 10.209], [6.619, 3.78, 12.123], [0.035, 7.387, 11.725], [7.881, 7.636, 6.26], [1.552, 8.604, 6.602], [5.851, 9.1, 10.568], [4.464, 5.186, 9.77], [4.148, 9.952, 6.435], [6.621, 10.416, 11.109], [3.276, 4.894, 10.79], [2.979, 3.093, 6.504], [1.134, 1.652, 20.781], [3.766, 5.393, 8.327], [9.77, 1.144, 8.691], [4.413, 2.364, 6.736], [7.111, 0.037, 14.126], [8.202, 1.289, 9.095], [5.53, 3.939, 9.804], [1.189, 4.68, 8.086], [5.832, 3.13, 6.428], [9.016, 2.033, 16.155], [2.469, 7.542, 7.467], [9.342, 5.638, 5.538], [0.973, 8.208, 10.615], [3.109, 10.14, 11.798], [9.357, 4.074, 5.985], [6.7, 7.83, 8.451], [0.802, 9.751, 7.466], [1.215, 6.929, 9.621], [0.252, 5.694, 8.947], [4.373, 0.968, 5.887], [9.897, 6.681, 7.946], [2.63, 5.498, 6.004], [7.581, 6.994, 10.873], [3.447, 0.871, 8.889], [7.797, 0.024, 9.973], [0.456, 9.626, 9.929], [9.448, 2.46, 18.622], [9.317, 5.173, 12.737], [7.42, 2.819, 6.707], [1.883, 1.278, 8.705], [7.784, 4.234, 14.698], [0.444, 3.66, 5.897], [4.423, 2.023, 8.324], [1.805, 4.212, 6.629], [0.62, 0.262, 8.705], [6.287, 7.651, 13.203], [3.784, 10.035, 8.027], [9.432, 7.019, 6.406], [6.34, 7.835, 6.874], [4.37, 9.64, 12.662], [10.096, 5.081, 10.274], [6.374, 7.648, 10.032], [3.362, 6.517, 12.972], [8.34, 2.939, 5.299], [7.462, 1.465, 7.641], [2.278, 8.786, 11.401], [3.511, 0.485, 10.462], [3.82, 6.156, 17.373], [10.477, 5.729, 11.756], [2.913, 5.087, 12.357], [3.541, 6.37, 7.052], [8.438, 3.956, 7.383], [7.265, 10.142, 12.559], [2.795, 9.296, 5.729], [6.45, 2.956, 10.732], [5.598, 9.187, 6.309], [5.91, 1.424, 11.103], [0.24, 7.899, 5.863], [2.398, 0.732, 14.493], [7.747, 3.104, 22.682], [3.302, 4.999, 21.008], [4.911, 0.996, 19.384], [1.628, 2.273, 17.278], [7.746, 10.105, 22.683], [3.908, 1.35, 23.18], [5.484, 8.746, 17.748], [1.243, 6.599, 24.275], [7.791, 1.352, 24.64], [10.275, 6.601, 22.881], [10.274, 3.101, 22.883], [8.523, 10.179, 20.033], [2.538, 4.85, 24.651], [1.243, 3.099, 24.275], [1.568, 9.179, 17.497], [1.439, 8.324, 21.014], [1.097, 6.44, 19.37], [7.79, 4.851, 24.638], [6.498, 3.098, 24.27], [6.942, 1.652, 14.117], [9.16, 4.85, 23.167], [7.542, 9.044, 16.486], [3.488, 9.38, 17.109], [0.158, 7.676, 17.916], [0.097, 1.35, 24.696], [0.86, 0.871, 15.015], [4.002, 8.048, 21.048], [5.351, 1.349, 24.701], [0.307, 3.87, 15.134], [3.582, 6.986, 18.84], [1.244, 10.098, 24.276], [0.096, 4.851, 24.697], [2.497, 6.603, 22.694], [0.335, 6.153, 16.744], [6.818, 5.356, 16.252], [9.149, 4.803, 20.957], [2.652, 3.102, 20.542], [10.273, 10.099, 22.884], [3.064, 9.874, 15.181], [5.581, 5.369, 14.52], [5.021, 10.099, 22.888], [6.497, 6.598, 24.269], [2.538, 1.353, 24.652], [5.35, 8.348, 24.7], [3.591, 2.709, 16.963], [9.161, 1.35, 23.168], [3.902, 2.796, 19.004], [2.496, 3.104, 22.692], [7.748, 6.603, 22.682], [9.972, 2.955, 20.426], [8.883, 7.225, 18.715], [2.538, 8.352, 24.649], [3.91, 8.349, 23.178], [8.863, 8.416, 21.048], [8.31, 6.595, 20.452], [5.35, 4.849, 24.7], [7.79, 8.351, 24.637], [8.421, 10.15, 14.997], [1.818, 10.222, 20.575], [7.58, 2.518, 17.56], [0.096, 8.348, 24.697], [5.021, 3.099, 22.888], [6.597, 1.962, 19.188], [6.498, 10.098, 24.27], [9.161, 8.349, 23.167], [3.585, 7.392, 16.31], [3.426, 9.853, 19.287], [6.394, 6.878, 20.021], [5.022, 6.598, 22.886], [3.908, 4.849, 23.179], [2.496, 10.106, 22.693], [1.072, 3.882, 19.614], [5.267, 8.254, 19.596], [2.312, 0.616, 12.859], [3.722, 1.298, 21.043], [4.327, 0.802, 17.412], [1.293, 5.02, 12.37], [8.96, 1.301, 21.054], [3.381, 1.958, 15.036], [7.288, 5.967, 12.785], [3.633, 3.859, 13.114], [10.405, 0.435, 16.936], [2.442, 6.777, 20.556], [8.067, 4.415, 17.536], [5.397, 3.223, 14.086], [4.432, 7.976, 14.029], [6.198, 9.812, 20.109], [9.348, 2.992, 14.172], [9.61, 8.896, 16.719], [8.045, 10.465, 18.032], [10.482, 10.058, 19.45], [2.964, 4.778, 17.116], [7.478, 7.164, 15.93], [5.753, 3.155, 16.464], [5.357, 5.765, 17.501], [0.43, 4.171, 17.281], [6.05, 9.694, 15.082]]}, "structure_after_r2SCAN": {"cell_angstrom": [10.5, 10.5, 30.0], "elements": "O O O O O O Si O Si Si Si O O O O O Si Si Si O O O O O O Si Si Si O O O Si O O O O Si O O O O Si O O O O Si Si O O Si Si O O Si O O O O O Si Si Si Si O O O Si O O O Si O O Hf O O Hf O Hf O O O Hf O Hf O O O O Hf O Hf Hf Hf Hf O O O O O O Hf O O O Hf O Hf O O O O Hf O O Hf Hf O O O Hf O O Hf O Hf O O O Hf Hf O O O Hf Hf O O O O Hf O O Nb O O O O O O Ce O Ce Nb O Ce Ce O Ce O O O O O O O Ce O", "tags": "1011100110110100010100100110001000010111100100001000111100111110010101012111221222212211122121112112112221111211222212122112211221112212211122211111111111111111111111111", "positions_angstrom": [[7.851, 2.629, 9.979], [5.072, 6.774, 6.597], [5.145, 6.574, 10.218], [6.554, 3.769, 12.117], [-0.033, 7.41, 11.702], [7.881, 7.636, 6.26], [1.552, 8.604, 6.602], [5.797, 9.113, 10.54], [4.456, 5.185, 9.761], [4.148, 9.952, 6.435], [6.576, 10.428, 11.074], [3.255, 4.881, 10.762], [2.979, 3.093, 6.504], [0.904, 1.718, 20.752], [3.766, 5.393, 8.327], [9.77, 1.144, 8.691], [4.413, 2.364, 6.736], [6.998, 0.073, 14.099], [8.202, 1.289, 9.095], [5.531, 3.95, 9.776], [1.189, 4.68, 8.086], [5.832, 3.13, 6.428], [8.81, 2.095, 16.112], [2.469, 7.542, 7.467], [9.342, 5.638, 5.538], [0.938, 8.214, 10.614], [3.054, 10.162, 11.796], [9.357, 4.074, 5.985], [6.7, 7.83, 8.451], [0.802, 9.751, 7.466], [1.21, 6.928, 9.634], [0.252, 5.694, 8.947], [4.373, 0.968, 5.887], [9.897, 6.681, 7.946], [2.63, 5.498, 6.004], [7.552, 7.034, 10.88], [3.447, 0.871, 8.889], [7.778, 0.022, 9.966], [0.438, 9.631, 9.922], [9.236, 2.543, 18.593], [9.226, 5.206, 12.711], [7.42, 2.819, 6.707], [1.883, 1.278, 8.705], [7.628, 4.332, 14.675], [0.444, 3.66, 5.897], [4.423, 2.023, 8.324], [1.805, 4.212, 6.629], [0.62, 0.262, 8.705], [6.189, 7.674, 13.197], [3.784, 10.035, 8.027], [9.432, 7.019, 6.406], [6.34, 7.835, 6.874], [4.309, 9.679, 12.673], [10.048, 5.09, 10.253], [6.343, 7.663, 10.02], [3.326, 6.512, 12.912], [8.34, 2.939, 5.299], [7.462, 1.465, 7.641], [2.228, 8.799, 11.429], [3.485, 0.482, 10.462], [3.609, 6.227, 17.34], [10.391, 5.758, 11.735], [2.834, 5.1, 12.308], [3.541, 6.37, 7.052], [8.438, 3.956, 7.383], [7.198, 10.173, 12.539], [2.795, 9.296, 5.729], [6.424, 2.956, 10.714], [5.598, 9.187, 6.309], [5.863, 1.43, 11.042], [0.24, 7.899, 5.863], [2.28, 0.781, 14.469], [7.472, 3.172, 22.661], [3.062, 5.059, 20.982], [4.69, 1.07, 19.378], [1.436, 2.354, 17.23], [7.471, 10.173, 22.662], [3.633, 1.418, 23.158], [5.286, 8.794, 17.709], [0.968, 6.667, 24.253], [7.516, 1.42, 24.618], [10.0, 6.669, 22.859], [9.999, 3.169, 22.861], [8.289, 10.249, 20.01], [2.263, 4.918, 24.629], [0.968, 3.167, 24.254], [1.36, 9.288, 17.464], [1.217, 8.399, 20.956], [0.887, 6.47, 19.367], [7.515, 4.919, 24.616], [6.223, 3.166, 24.248], [6.814, 1.684, 14.087], [8.885, 4.918, 23.146], [7.344, 9.108, 16.481], [3.296, 9.441, 17.094], [-0.023, 7.766, 17.942], [-0.178, 1.417, 24.674], [0.735, 0.916, 14.971], [3.771, 8.111, 21.024], [5.076, 1.416, 24.679], [0.08, 3.937, 15.136], [3.355, 7.068, 18.793], [0.969, 10.166, 24.254], [-0.179, 4.918, 24.675], [2.222, 6.671, 22.672], [0.172, 6.258, 16.761], [6.628, 5.423, 16.232], [8.906, 4.861, 20.935], [2.418, 3.164, 20.526], [9.998, 10.167, 22.863], [2.941, 9.931, 15.162], [5.41, 5.401, 14.503], [4.746, 10.167, 22.866], [6.222, 6.666, 24.247], [2.263, 1.421, 24.63], [5.075, 8.416, 24.679], [3.396, 2.776, 16.954], [8.886, 1.418, 23.146], [3.677, 2.861, 18.99], [2.22, 3.172, 22.671], [7.473, 6.671, 22.661], [9.739, 3.018, 20.411], [8.709, 7.253, 18.719], [2.263, 8.42, 24.628], [3.635, 8.417, 23.156], [8.598, 8.488, 21.025], [8.073, 6.657, 20.444], [5.075, 4.917, 24.679], [7.515, 8.419, 24.616], [8.298, 10.192, 14.992], [1.589, 10.289, 20.553], [7.378, 2.557, 17.549], [-0.179, 8.416, 24.676], [4.746, 3.167, 22.866], [6.381, 2.031, 19.172], [6.222, 10.166, 24.248], [8.886, 8.417, 23.146], [3.377, 7.452, 16.265], [3.232, 9.908, 19.267], [6.171, 6.955, 19.967], [4.747, 6.666, 22.864], [3.633, 4.917, 23.158], [2.22, 10.173, 22.672], [0.84, 3.94, 19.594], [5.038, 8.332, 19.573], [2.244, 0.652, 12.836], [3.479, 1.356, 21.023], [4.126, 0.871, 17.406], [1.218, 5.059, 12.324], [8.724, 1.36, 21.027], [3.236, 2.019, 15.016], [7.169, 5.988, 12.744], [3.489, 3.848, 13.08], [10.195, 0.491, 16.861], [2.226, 6.838, 20.544], [7.866, 4.458, 17.498], [5.233, 3.25, 14.084], [4.32, 7.996, 14.02], [5.986, 9.885, 20.072], [9.153, 3.046, 14.132], [9.404, 8.954, 16.743], [7.822, 10.564, 17.988], [10.245, 10.112, 19.42], [2.755, 4.846, 17.095], [7.275, 7.232, 15.929], [5.557, 3.197, 16.427], [5.145, 5.825, 17.452], [0.232, 4.253, 17.285], [5.915, 9.743, 15.04]]}, "run_times": ["melt and quench of 2 cells with the learned potential PET-MAD, 64 runs (169 atoms): 2,095 to 5,695 s each on 4 vCPUs (AMD EPYC, Intel Xeon).", "r²SCAN relaxation, 127 runs (169 atoms): 546 to 6,864 s each on 16 vCPUs (AMD EPYC, Intel Xeon).", "HSE06 single point, 4 runs (169 atoms): 672 to 1,962 s each on 16 vCPUs (AMD EPYC, Intel Xeon).", "r²SCAN relaxation, with no result as it passed its time limit: 21,604 s on 16 vCPUs (Intel Xeon)."]}